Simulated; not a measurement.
{"formula": "Cs2RbHgCl5", "space_group": "Cmc2_1", "property": "electric field gradients and quadrupole couplings", "method": {"name": "r²SCAN+rVV10", "program": "dft", "known_error": "These runs use's own PAW data, which differ from the ground state's."}, "notes": ["The gradients are for atoms at rest. Vzz is the tensor's principal value of largest size. A coupling is the size of eQVzz/h, for the isotope's tabulated quadrupole moment Q (Stone, IAEA, INDC(NDS)-0833, 2021). A site's number counts its element's sites in the structure's order.", "Spin–orbit coupling is left out, which can move the gradients at and beside Hg. In our tests it moved some heavy elements' by next to nothing, and Bi's in Bi₂Se₃ by over half.", "We haven't compared a gradient at Hg with measurement, so the known error doesn't cover it.", "The remaining notes are on the crystal's structure and ground state.", "The gap of a halide in r²SCAN+rVV10 is typically 25 to 35% too narrow, by our tests."], "caution": "Some of these results are doubtful; see the notes after them.", "structure": {"cell": {"a": 4.939, "b": 18.653, "c": 13.088}, "sites": [["Cs", "4a", 0, 0.0964, 0], ["Cs", "4a", 0, 0.1494, 0.3792], ["Rb", "4a", 0, 0.209, 0.6778], ["Hg", "4a", 0, 0.4831, 0.2677], ["Cl", "4a", 0, 0.0332, 0.696], ["Cl", "4a", 0, 0.2737, 0.0228], ["Cl", "4a", 0, 0.3478, 0.3206], ["Cl", "4a", 0, 0.3862, 0.6929], ["Cl", "4a", 0, 0.4716, 0.9526]], "relaxed_in": "r²SCAN+rVV10", "starting_structure": "a calculated one from the Alexandria database"}, "values": {"sites": {"Cs1": {"Vzz_1e21_V_per_m2": 5.05, "asymmetry": 0.77, "isotope": "133Cs", "quadrupole_coupling_size_MHz": 0.418, "highest_NQR_line_MHz": 0.084}, "Cs2": {"Vzz_1e21_V_per_m2": -7.67, "asymmetry": 0.93, "isotope": "133Cs", "quadrupole_coupling_size_MHz": 0.636, "highest_NQR_line_MHz": 0.123}, "Rb": {"Vzz_1e21_V_per_m2": 5.07, "asymmetry": 0.36, "isotope": "87Rb", "quadrupole_coupling_size_MHz": 16.4, "highest_NQR_line_MHz": 8.36}, "Hg": {"Vzz_1e21_V_per_m2": -10.0, "asymmetry": 0.29, "Vzz_axis": "towards a neighbouring Cl", "isotope": "201Hg", "quadrupole_coupling_size_MHz": 93.9, "highest_NQR_line_MHz": 47.6}, "Cl1": {"Vzz_1e21_V_per_m2": 13.5, "asymmetry": 0.45, "isotope": "35Cl", "quadrupole_coupling_size_MHz": 26.8, "highest_NQR_line_MHz": 13.8}, "Cl2": {"Vzz_1e21_V_per_m2": -1.43, "asymmetry": 0.09, "isotope": "35Cl", "quadrupole_coupling_size_MHz": 2.82, "highest_NQR_line_MHz": 1.41}, "Cl3": {"Vzz_1e21_V_per_m2": 12.1, "asymmetry": 0.03, "isotope": "35Cl", "quadrupole_coupling_size_MHz": 23.9, "highest_NQR_line_MHz": 11.9}, "Cl4": {"Vzz_1e21_V_per_m2": 11.3, "asymmetry": 0.0, "isotope": "35Cl", "quadrupole_coupling_size_MHz": 22.4, "highest_NQR_line_MHz": 11.2}, "Cl5": {"Vzz_1e21_V_per_m2": 12.5, "asymmetry": 0.19, "isotope": "35Cl", "quadrupole_coupling_size_MHz": 24.7, "highest_NQR_line_MHz": 12.4}}}, "ground_state": {"method": "r²SCAN+rVV10", "program": "dft", "energy_above_hull_meV_per_atom": 43, "magnetic_order": "none"}, "notes_on_the_results": {"notes": ["Where the asymmetry is near 1, Vzz's sign and axis say little.", "The remaining notes are on the crystal's structure and ground state.", "The crystal's relaxation moved far from the starting structure."]}, "run_times": {"this_property": ["r²SCAN+rVV10 single point with electric field gradients (18 atoms, 80 k-points): 48 s on 4 vCPUs (Intel Xeon)."]}}